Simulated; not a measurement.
{"formula": "Ba5Ga3Al2Sn", "space_group": "P-6m2", "property": "orbital make-up of the electronic states", "method": {"name": "r²SCAN, with Löwdin's projections of the states", "program": "our DFT code", "known_error": "In our tests on 61 crystals, our DFT code and VASP agreed within 0.05 eV on a centre and 1 point on a share nine times in ten, but another choice of orbitals often changes a share by 10 to 60% of itself, and typically moves a centre by 0.1 eV, or by 0.3 for an early metal's d and 0.7 for a metal's p."}, "notes": ["Our DFT code projects the states on free atoms' orbitals, made orthogonal by Löwdin's method, and our own script averages over energy, so counts and shares are approximate.", "A shell's centre is the mean energy of the middle 80% of its filled states, over all its element's atoms, and its marks are the means around their 10% and 90% points. Its count includes its share of the bonds, so a formally empty shell has one too.", "Energies are from the Fermi level, and states are counted down to −17 eV. A shell may have gaps between its marks, so its centre is a mean and needn't be a level. Weight in a distant band can pull a mark far out, and the centre too.", "Densities of states are of both spins, and are converged to about 5%, except beside narrow peaks and in dips. Those at the Fermi level are averaged over about 0.1 eV, so beside a steep edge they take in its tail.", "The rest of the states lies in shells that aren't named, such as most elements' outer s, or in no orbital, as between the atoms. Most metals' empty p shells aren't projected on, so their neighbours' counts and shares take in part of that weight.", "The empty d shell of Ba is projected on for the shares, and not for the counts.", "The d shell of Ba is wide enough to take in part of the neighbours' states, so its weight at the Fermi level can be too high.", "These states are calculated without spin–orbit coupling, which would split Ba 5p and Sn 5p."], "structure": {"cell": {"a": 6.233, "c": 10.673}, "sites": [["Ba", "1a", 0, 0, 0], ["Ba", "2h", "1/3", "2/3", 0.3333], ["Ba", "2i", "2/3", "1/3", 0.2049], ["Ga", "3k", 0.8035, 0.1965, 0.5], ["Al", "2g", 0, 0, 0.3554], ["Sn", "1c", "1/3", "2/3", 0]], "relaxed_in": "r²SCAN", "starting_structure": "a calculated one from the Open Quantum Materials Database"}, "values": {"filled_shells": {"Ba 5p": {"electrons_per_atom": 6.0, "centre_eV": -14.47, "lower_mark_eV": -14.9, "upper_mark_eV": -14.0}, "Ga 4s": {"electrons_per_atom": 1.1, "centre_eV": -6.61, "lower_mark_eV": -9.0, "upper_mark_eV": -3.0}, "Ga 4p": {"electrons_per_atom": 2.7, "centre_eV": -2.76, "lower_mark_eV": -8.1, "upper_mark_eV": -0.7}, "Al 3p": {"electrons_per_atom": 2.6, "centre_eV": -2.35, "lower_mark_eV": -7.4, "upper_mark_eV": -0.6}, "Sn 5s": {"electrons_per_atom": 1.7, "centre_eV": -6.6, "lower_mark_eV": -6.7, "upper_mark_eV": -6.4}, "Sn 5p": {"electrons_per_atom": 4.3, "centre_eV": -1.23, "lower_mark_eV": -1.9, "upper_mark_eV": -0.8}}, "states_at_the_fermi_level_per_eV_per_atom": 0.41, "mean_states_per_eV_per_atom_in_ranges_from_the_fermi_level": {"−1.5 to 0 eV": 0.64, "−0.3 to 0 eV": 0.38, "0 to 0.3 eV": 0.33, "0 to 1.5 eV": 0.67}, "shares_at_the_fermi_level_percent": {"Ba 5d": 54, "Al 3p": 17, "Ga 4p": 16, "Sn 5p": 5, "Ga 4s": 1, "the rest": 8}, "states_at_the_fermi_level_per_eV_per_atom_of_its_element": {"Ba 5d": 0.49, "Ga 4s": 0.011, "Ga 4p": 0.24, "Al 3p": 0.38, "Sn 5s": 0.012, "Sn 5p": 0.21}}, "ground_state": {"method": "r²SCAN", "program": "our DFT code", "energy_above_hull_meV_per_atom": 27, "magnetic_order": "none"}, "notes_on_the_results": {"notes": ["Within 1.5 eV of the Fermi level the density of states, per eV and atom and averaged over about 0.1 eV, is highest (1.33) at −1.15 eV. It stays above half of that from −1.58 to −0.88 eV, which reaches beyond those 1.5 eV. Within 1.5 eV of the Fermi level it is lowest (0.16) at −0.55 eV."]}, "run_times": {"this_property": ["Our DFT code, r²SCAN single point with density of states, 2 runs (11 atoms, 196 k-points, 864-point k-mesh for the density of states): 35 to 40 s each on 16 vCPUs (AMD EPYC).", "Of these, the runs added for the analysis of the shells (methods run: r²SCAN) used 11 vCPU-minutes.", "Of these, the runs added for the analysis of the Fermi level (methods run: r²SCAN) used 9.3 vCPU-minutes.", "A calculation may also rest on runs that weren't added for it."]}}